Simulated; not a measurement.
{"formula": "CuAuIn2Te4", "space_group": "I-4", "property": "Raman spectrum", "method": {"name": "harmonic modes at Γ, from force constants by displacements in r²SCAN+rVV10, and Born charges and Raman tensors by perturbation theory in r²SCAN, with Placzek's formula for a powder's areas at 532 nm and 300 K, off resonance", "program": "The DFT code, with our own scripts for the modes, their symmetries and their areas", "known_error": "In our tests on 40 insulators, half of 110 measured Raman lines were met within 1.4%, and nine in ten within 7%."}, "notes": ["Strongest means of largest area. Widths aren't calculated, and a narrow line may stand taller.", "Only a few kinds of bond are examined in naming a mode's motion, so it may also stretch others.", "Polar modes are given at their transverse frequencies, with only the Raman area that is scattered within about 15 cm⁻¹ of those. Their longitudinal and oblique waves scatter at other frequencies, and are left out of the lines, the total and the shares.", "Copper's filled 3d levels lie too high in r²SCAN, which often makes the gap far too narrow, so the electrons' response may be several times too large.", "Stability away from Γ wasn't calculated.", "The remaining notes are on the crystal's structure and ground state.", "r²SCAN+rVV10 puts Cu's and Ag's filled d levels too high, so such a compound's gap is typically 0.6 to 1.1 eV too narrow, and can close."], "caution": "Some of these results are doubtful; see the notes after them.", "structure": {"cell": {"a": 6.293, "c": 12.62}, "sites": [["Cu", "2a", 0, 0, 0], ["Au", "2c", 0, 0.5, 0.25], ["In", "2b", 0, 0, 0.5], ["In", "2d", 0, 0.5, 0.75], ["Te", "8g", 0.2267, 0.2386, 0.1202]], "relaxed_in": "r²SCAN+rVV10", "starting_structure": "a calculated one from the Open Quantum Materials Database"}, "values": {"lines_allowed_by_symmetry": 15, "strongest_line_cm-1": null, "strongest_line_percent_of_area": null, "strongest_line_efficiency_1e-9_per_cm_per_sr": null, "total_efficiency_1e-9_per_cm_per_sr": null, "lines": [{"frequency_cm-1": 29, "symmetry": "E", "area_percent_of_strongest": null, "kinetic_energy_and_motion": "Au 49%, Te 30%"}, {"frequency_cm-1": 40, "symmetry": "B", "area_percent_of_strongest": null, "kinetic_energy_and_motion": "Au 51%, Te 25%, In 24%"}, {"frequency_cm-1": 54, "symmetry": "E", "area_percent_of_strongest": null, "kinetic_energy_and_motion": "Te 45%, In 43%"}, {"frequency_cm-1": 61, "symmetry": "B", "area_percent_of_strongest": null, "kinetic_energy_and_motion": "Te 43%, In 33%, Cu 22%"}, {"frequency_cm-1": 107, "symmetry": "E", "area_percent_of_strongest": null, "kinetic_energy_and_motion": "Te 39%, Au 26%, Cu 22%; stretches Au–Te"}, {"frequency_cm-1": 115, "symmetry": "B", "area_percent_of_strongest": null, "kinetic_energy_and_motion": "Te 40%, Au 26%, In 26%; stretches Au–Te"}, {"frequency_cm-1": 128, "symmetry": "A", "area_percent_of_strongest": null, "kinetic_energy_and_motion": "Te 100%"}, {"frequency_cm-1": 132, "symmetry": "A", "area_percent_of_strongest": null, "kinetic_energy_and_motion": "Te 100%"}, {"frequency_cm-1": 142, "symmetry": "A", "area_percent_of_strongest": null, "kinetic_energy_and_motion": "Te 100%"}, {"frequency_cm-1": 153, "symmetry": "E", "area_percent_of_strongest": null, "kinetic_energy_and_motion": "Cu 38%, Te 35%, In 25%; stretches Cu–Te"}, {"frequency_cm-1": 156, "symmetry": "B", "area_percent_of_strongest": null, "kinetic_energy_and_motion": "In 36%, Cu 32%, Te 31%"}, {"frequency_cm-1": 166, "symmetry": "E", "area_percent_of_strongest": null, "kinetic_energy_and_motion": "Te 52%, In 48%"}, {"frequency_cm-1": 169, "symmetry": "B", "area_percent_of_strongest": null, "kinetic_energy_and_motion": "Te 57%, Cu 28%; stretches Cu–Te"}, {"frequency_cm-1": 170, "symmetry": "E", "area_percent_of_strongest": null, "kinetic_energy_and_motion": "Te 48%, In 35%, Cu 17%; stretches Cu–Te"}, {"frequency_cm-1": 176, "symmetry": "B", "area_percent_of_strongest": null, "kinetic_energy_and_motion": "Te 54%, In 43%"}], "optical_modes_by_where_symmetry_allows_them": {"Raman": "3A", "Raman and infrared": "6B + 6E"}, "mean_electronic_permittivity": null}, "ground_state": {"method": "r²SCAN+rVV10", "program": "dft", "energy_above_hull_meV_per_atom": 25, "magnetic_order": "none"}, "notes_on_the_results": {"notes": ["Those differ slightly, which adds to the error of any difference between the runs, and can by itself fail a check.", "In r²SCAN+rVV10 the crystal has almost no gap, so any laser would be in resonance.", "In r²SCAN+rVV10 the gap is only 0.09 eV, under our limit of 0.1 eV, below which the response to a field may not be converged.", "In r²SCAN+rVV10 the least direct gap is only 0.09 eV, under our limit of 0.7 eV, below which a response of third order depends strongly on the gap, and may not be converged. So the lines' areas, the permittivity and any longitudinal frequency are unsettled, and nothing that rests on them counts as a value.", "Its lines under 50 cm⁻¹ aren't counted among the strongest, in the shares or in the efficiencies. They lie close to the laser's own line, and their areas go nearly as the inverse square of an unsure frequency. As calculated, and in percent of the strongest line above 50 cm⁻¹, those areas are 11 at 29 and 36 at 40 cm⁻¹.", "By the unsettled areas, the line of largest area above 50 cm⁻¹, at 128 cm⁻¹ and of symmetry A, has an efficiency of 297271 × 10⁻⁹ per cm and steradian, and 59% of the area of all the transverse lines above 50 cm⁻¹. Together, they have 505115 × 10⁻⁹ per cm and steradian.", "In the vibration at 128 cm⁻¹, with the largest move of an atom taken as 0.1 Å, the first-order changes of length include +0.07 Å for Cu–Te (2.57 Å long), +0.02 Å for Au–Te (2.72 Å long) and −0.09 to −0.01 Å for In–Te (2.81 to 2.82 Å long).", "For the three strongest lines above 50 cm⁻¹ by the unsettled areas, the sites with at least 15% of the kinetic energy are: Te (100%) in the A line at 128 cm⁻¹; Te (100%) in the A line at 132 cm⁻¹; Te (52%) and In1 (34%) in the E line at 166 cm⁻¹. An element's sites are numbered in the structure's order.", "With a least direct gap of only 0.09 eV in r²SCAN+rVV10, the Raman strengths are rough, and in our test a gap of 1.2 eV gave ZnO the wrong strongest line. They grow fast as a gap narrows, so any error in the gap shows in them, and a laser of 2.33 eV that is near the real gap, or above it, gives other strengths, by resonance.", "Spin–orbit coupling, which this spectrum leaves out, closes the crystal's calculated gap, and if it closes the real one these values don't hold."]}, "run_times": {"this_property": ["r²SCAN+rVV10 finite-difference Γ-point phonons with their ground state (8 atoms, 432 k-points): 15 min on 16 vCPUs (Intel Xeon).", "r²SCAN+rVV10 finite-difference Γ-point phonons with their ground state (8 atoms, 144 k-points): 1.7 min on 16 vCPUs (AMD EPYC).", "r²SCAN DFPT permittivity and Born charges with their ground state (8 atoms, 144 k-points, 8×8×8 k-mesh for the density and further k-points of its own for the field's response): 2.5 min on 16 vCPUs (AMD EPYC).", "r²SCAN DFPT Raman tensors and χ⁽²⁾ with their ground state (8 atoms, 4×4×4 k-mesh, 8×8×8 k-mesh for the density and further k-points of its own for the field's response): 17 min on 16 vCPUs (AMD EPYC).", "Together these used 9.7 vCPU-hours."]}}